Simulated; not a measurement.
{"formula": "La2SnSe", "space_group": "I4_1/amd", "property": "electric field gradients and quadrupole couplings", "method": {"name": "r²SCAN+rVV10", "program": "dft", "known_error": "In our tests on 74 crystals, 83 quadrupole couplings of various elements lay typically 10% from the measured ones, and within 25% four times in five, though small ones can be far off."}, "notes": ["The gradients are for atoms at rest. Vzz is the tensor's principal value of largest size. A coupling is the size of eQVzz/h, for the isotope's tabulated quadrupole moment Q (Stone, IAEA, INDC(NDS)-0833, 2021).", "Spin–orbit coupling is left out, which can move the gradients at and beside Sn. In our tests it moved some heavy elements' by next to nothing, and Bi's in Bi₂Se₃ by over half."], "caution": "Some of these results are doubtful; see the notes after them.", "structure": {"origin_choice": 2, "cell": {"a": 6.344, "c": 12.69}, "sites": [["La", "8e", 0, 0.25, 0.1295], ["Sn", "4a", 0, 0.75, 0.125], ["Se", "4b", 0, 0.25, 0.375]], "relaxed_in": "r²SCAN+rVV10", "starting_structure": "a calculated one from the Alexandria database"}, "values": {"sites": {"La": {"Vzz_1e21_V_per_m2": 7.99, "asymmetry": 0.67, "Vzz_axis": "at right angles to c (towards a neighbouring Se)", "isotope": "139La", "quadrupole_coupling_size_MHz": 39.8, "highest_NQR_line_MHz": 8.12}, "Sn": {"Vzz_1e21_V_per_m2": -2.09, "asymmetry": 0.0}, "Se": {"Vzz_1e21_V_per_m2": -0.09, "asymmetry": 0.0}}}, "ground_state": {"method": "r²SCAN+rVV10", "program": "dft", "energy_above_hull_meV_per_atom": 11, "magnetic_order": "none"}, "notes_on_the_results": {"notes": ["At Sn and Se, a coarser mesh of k-points may change the gradient by up to a quarter, or by 0.04 × 10²¹ V/m² where it is small."]}, "run_times": {"this_property": ["r²SCAN+rVV10 single point with electric field gradients, 2 runs (8 atoms): 12 s (800 k-points) and 21 s (1,600 k-points) on 16 vCPUs (AMD EPYC)."]}}